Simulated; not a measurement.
{"formula": "Zn4P6ON12", "space_group": "I-43m", "property": "point defect", "of": {"defect": "Pm on Zn's site"}, "method": {"name": "r²SCAN supercell at one k-point, searched from several starting structures in PBEsol, corrected for its size, and set against HSE06's band edges, with the 4f electrons of Pm held in the core, as many as Pm³⁺ has", "program": "VASP 6.6.1, with our DFT code for the band edges and the permittivity, and pydefect 0.10.1 for the correction", "known_error": "This sort of defect wasn't checked systematically, but donors' levels deeper than 0.1 eV were 0.4 eV from measured ones on average, and anion vacancies' 0.6 eV; any level at which the 4f shell of Pm gains or loses an electron is missing, and so is any charge that needs one; formation energies were 0.5 eV off for Schottky and Frenkel pairs, nearly all in halides, and a like calculation of neutral oxygen vacancies was 0.8 eV off."}, "notes": ["Charges from +1 to −1 were calculated, in a supercell of 92 atoms whose images lie 11.3 Å apart. There, at one mean-value k-point, away from Γ, VASP relaxed ten defect structures with PBEsol, and then, with r²SCAN, the best at each charge that the defect held. A relaxation stops, often at its first step in the second functional, once it is predicted to gain under 4 meV more in the first or 8 meV in the second, and that gain is counted. One that runs out of steps may have up to 50 meV left. The size correction (after Kumagai and Oba) uses a static permittivity of 8.6.", "The remaining notes are on the crystal's structure and ground state.", "The gap in r²SCAN is typically 20 to 30% too narrow, by our tests."], "caution": "Some of these results are doubtful; see the notes after them.", "values": {"host_band_gap_eV": 4.64, "stable_charges": [1, 0], "further_charges_may_be_stable": true, "transition_levels": [{"charges": "+1/0", "above_valence_band_eV": 3.89, "below_conduction_band_eV": 0.74, "kind": "electron localised at the defect"}], "formation_energy_with_fermi_level_at_valence_band_top_eV": {"+1": 0.33, "0": 4.23}, "formation_energy_with_fermi_level_in_mid_gap_eV": 2.65, "growth_for_these_energies": {"chemical_potentials_from_elements_at_0_K_eV": {"Pm": -6.16, "Zn": -0.29}, "in_equilibrium_with": ["solid Zn₂PN₃ from the Materials Project", "solid Zn₃(PO₄)₂ from the Materials Project", "solid ZnP₂ from the Materials Project", "solid PmPO₄ (structure by analogy)"]}, "unpaired_electrons_outside_4f_shells": {"+1": 0, "0": 1}, "capture_of_a_carrier": {"charge_before": 0, "captures": "hole", "zero_phonon_line_eV": 3.89, "relaxation_energy_eV": 1.26, "mean_phonon_energy_meV": 52, "huang_rhys_factor": 24.2, "classical_barrier_to_nonradiative_capture_eV": 1.38, "emission_peak_if_radiative_eV": 2.63, "emission_width_at_300_K_eV": 0.69}}, "structure": {"cell": {"a": 8.023}, "sites": [["Zn", "8c", 0.1483, 0.1483, 0.1483], ["P", "12d", 0.25, 0.5, 0], ["O", "2a", 0, 0, 0], ["N", "24g", 0.1374, 0.1374, 0.4015]], "relaxed_in": "r²SCAN", "starting_structure": "a calculated one from the Materials Project"}, "ground_state": {"method": "r²SCAN", "program": "our DFT code", "energy_above_hull_meV_per_atom": 0, "magnetic_order": "none"}, "notes_on_the_results": {"notes": ["Aligned by the mean electrostatic potential, HSE06's valence-band top lies 0.68 eV below r²SCAN's, and its conduction-band bottom 0.44 eV above r²SCAN's, whose gap is 3.53 eV with the supercell's settings. Unless it is said below, a deep level stays put while those edges move, so its depth changes by that edge's shift.", "At the level (+1/0) the electron is localised on and around one Zn (one with 3 N and 1 O neighbours). Its energy is taken from the orbital that it fills, in the distorted cell with that orbital empty, since r²SCAN would spread it out, and moves with the conduction-band bottom from r²SCAN to HSE06. It isn't known whether the defect can turn negative, since no starting structure put a second electron into the first one's distortion.", "At a charge of +1, it has 1 O at 2.26 Å and 3 N at 2.28 Å, where Zn had 3 N at 2.03 Å and 1 O at 2.06 Å. At a charge of 0 the defect has the localised electron. 35% of its orbital is on one Zn, with 26% on one Pm, 13% on one O and 9% on one N nearby. The Zn's 3 bonds to N, of 1.97 to 2.05 Å, lengthen by between 0.05 and 0.09 Å, and its bond to O, of 2.05 Å, lengthens by 0.34 Å.", "By these energies the crystal can't form from N₂ and O₂ at 1000 K and 1 bar (−1.03 eV for N and −1.10 eV for O), so the growth that needs the least of those gases is taken, whether or not it is the best.", "At a charge of 0 the defect can capture a hole from the valence-band top, which frees 3.89 eV. The atoms then move, by 3.1 amu^½ Å in mass-weighted distance, and give 1.26 eV to phonons, so the emission peaks at 2.63 eV. Of that relaxation, 0.21 eV is the correction for the cell's size, mostly for the ions' polarisation beyond it. The motion and its forces are only those within the cell. By the forces that set off that motion, the phonons' mean energy is 52 meV, and so the Huang–Rhys factor is 24. That makes the band 0.60 eV wide at half its height in the cold, and 0.69 eV at 300 K. The two states' parabolas cross 1.4 eV up, which is the classical barrier to capture without light. Any error in HSE06's gap passes into these energies. Stiff modes rule the phonons' mean energy, so the Huang–Rhys factor is a lower bound. This isn't the light of a transition within Pm's own d or f shells, which wasn't calculated. The hole is taken from its band's edge, though by this method it first traps itself in this crystal, by perhaps 0.27 eV, which would lower the zero-phonon line by as much. In our tests in GaN, this method's emission peaks were 0.15 to 0.9 eV too low.", "The 4f electrons of Pm are held in the core, so any band edge, level or trapping that they would bring is left out. At a charge of −1 the extra electrons spread widely from each of the search's usual starting structures that settled in PBEsol, whose conduction band lies too low. So four distorted starting structures were relaxed again at a k-point where that band lies 0.11 eV higher. None gave a settled structure with those electrons localised in the gap. A DX centre isn't ruled out.", "Whether the perfect crystal traps an electron as deeply isn't known.", "Only the nearest neighbours are listed, so longer bonds may be left out. HSE06 often makes so wide a gap too narrow, by a few tenths of an eV or, in the widest, by over 2 eV, so levels may lie further from one edge or both than is given, and one just inside the true gap may be missed. The edges' error also passes into the formation energies of charged states, and of those with a shallow or localised carrier."]}, "run_times": {"this_property": ["Our DFT code, r²SCAN single point (23 atoms, 32 k-points): 6 s on 4 vCPUs (Intel Xeon 6975P-C).", "Our DFT code, HSE06 single point with band energies (23 atoms, 3×3×3 k-mesh, bands at 4 k-points): 37 s on 16 vCPUs (AMD EPYC).", "Our DFT code, r²SCAN single point with band energies (23 atoms, 5×5×5 k-mesh, bands at 4 k-points): 12 s on 4 vCPUs (Intel Xeon 6975P-C).", "Our DFT code, r²SCAN DFPT Γ-point phonons, permittivity and Born charges with their ground state (23 atoms, 32 k-points, further k-points of its own for the field's response): 49 s on 16 vCPUs (AMD EPYC).", "pydefect, finite-size charge corrections, 13 runs: 2 to 3 s each on 4 vCPUs, summing to 28 s.", "Its runs, timed or not, include those on the perfect crystal, and any on an element, but not those behind its hull of competing phases."]}}